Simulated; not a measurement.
{"formula": "BaMgSnAs2", "space_group": "Cmc2_1", "property": "Bader charges", "method": {"name": "r²SCAN+rVV10, with Bader's analysis of the density", "program": "our DFT code", "known_error": "In our tests on over 100 crystals, our DFT code's and VASP's mean charges of an element differed by 0.01 e in the median, and by about 0.3 e at most, in perchlorates, where our DFT code's match a calculation with all the electrons."}, "notes": ["Sites are numbered by element in the order of the structure's list, and are given only where an element's atoms differ by 0.05 e or more.", "A Bader charge is not an oxidation state: in a salt it's usually smaller, and in an alloy it also counts how the atoms share the space.", "Our own script averages the atoms' charges, and gives any maximum of the density on a bond between two like atoms of a non-metal or metalloid to those atoms.", "The values leave out spin–orbit coupling."], "caution": "The crystal's structure or ground state is in some doubt; see the notes after the results.", "values": {"mean_charges_e": {"Ba": 1.36, "Mg": 1.6, "Sn": 0.35, "As": -1.65}, "charges_of_unlike_sites_e": {"As1": -1.76, "As2": -1.55}, "mean_basin_volumes_Å3": {"Ba": 29.1, "Mg": 7.0, "Sn": 34.6, "As": 39.5}}, "structure": {"cell": {"a": 4.304, "b": 15.207, "c": 9.142}, "sites": [["Ba", "4a", 0, 0.18, 0], ["Mg", "4a", 0, 0.4167, 0.18], ["Sn", "4a", 0, 0.0912, 0.378], ["As", "4a", 0, 0.1809, 0.6379], ["As", "4a", 0, 0.4819, 0.4474]], "relaxed_in": "r²SCAN+rVV10", "starting_structure": "a calculated one from the Open Quantum Materials Database"}, "ground_state": {"method": "r²SCAN+rVV10", "program": "our DFT code", "energy_above_hull_meV_per_atom": 59, "magnetic_order": "none"}, "notes_on_the_results": {"notes": ["The remaining notes are on the crystal's structure and ground state.", "The crystal's relaxation moved far from the starting structure.", "At its size, the gap in r²SCAN+rVV10 is typically 20 to 40% too narrow, by our tests, and can be under half the real one."]}, "run_times": {"this_property": ["Our DFT code, r²SCAN+rVV10 single point with Bader charges (10 atoms, 144 k-points): 56 s on 4 vCPUs (AMD EPYC)."]}}